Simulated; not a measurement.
{"series": "Capture at the (+1/0) level of H_i in wurtzite GaN, alone and with a neighbouring defect", "what_changes": "the neighbour", "about": "These values are gathered from the members' own records, and the series may have further members that aren't given here. A pair of members is compared in the methods that have both. The methods disagree on it if two put it in opposite orders, each by more than any stated margin, and it's otherwise too close to tell if one is within that margin. Signs are counted likewise. A percentage is null where the mean size is within the margin. Agreement between methods doesn't show that they're right.", "quantities": [{"quantity": "the level above the valence band, in eV", "methods_and_checks": ["DFT, in supercells of 120 to 224 sites, with the screened hybrid HSE06, r²SCAN with 1/ε∞ of exact exchange (DD-r²SCAN), the middle-range hybrid HISS and plain r²SCAN. Each has its own band edges and its own curves, along the line between the two charges' minima. A small v is a vacancy. HSE06's levels passed their lab check, missing 55 measured ones, mostly in Si, Ge and GaN, by 0.13 eV on average (10% of the gap), while HISS's and r²SCAN's failed it. HSE06's differences within a host missed by 0.14 eV, nearly their own mean size, its only three in oxides were about 0.4 eV too shallow, and no gate oxide or silicon nitride was checked."], "members": [{"member": "v_Ga–H_i", "note": "Its own record has further notes.", "HSE06": 0.67, "DD-r²SCAN": 0.99, "HISS": 1.18, "r²SCAN": 0.08}, {"member": "v_N–H_i", "note": "+1 is never the stable charge.", "HSE06": 2.06, "DD-r²SCAN": 2.34, "HISS": 2.53, "r²SCAN": 1.5}, {"member": "Li_Ga–H_i", "note": "Its own record has further notes.", "HSE06": 0.09, "DD-r²SCAN": 0.36, "HISS": 0.46}, {"member": "H_i–N_i", "HSE06": 1.73, "DD-r²SCAN": 2.0, "HISS": 2.11, "r²SCAN": 1.22}, {"member": "Si_Ga–H_i", "note": "+1 is never the stable charge. Its own record has further notes.", "DD-r²SCAN": 1.55, "HISS": 1.67, "r²SCAN": 0.79}, {"member": "Ca_Ga–H_i", "HSE06": 0.04, "DD-r²SCAN": 0.33, "HISS": 0.4}, {"member": "Mn_Ga–H_i", "HSE06": 1.1, "DD-r²SCAN": 1.24, "HISS": 1.15, "r²SCAN": 0.93}]}, {"quantity": "the mean of the two charges' relaxation energies, in eV", "methods_and_checks": ["DFT, in supercells of 120 to 224 sites, with the screened hybrid HSE06, r²SCAN with 1/ε∞ of exact exchange (DD-r²SCAN), the middle-range hybrid HISS and plain r²SCAN. Each has its own band edges and its own curves, along the line between the two charges' minima. A small v is a vacancy. These missed their lab check: 20 in HSE06, mostly in GaN, were too large by 0.17 eV on average (53% of their mean), as an offset and not a factor, though changes within a host were good to 28%."], "members": [{"member": "v_Ga–H_i", "note": "Its own record has further notes. In HSE06, DD-r²SCAN and HISS v_Ga–H_i(0) changes its electronic state on the way to the conduction band, probably as its remaining hole hops to the carrier's atom.", "DD-r²SCAN": 0.6, "HISS": 0.74, "r²SCAN": 0.33}, {"member": "v_N–H_i", "note": "+1 is never the stable charge.", "HSE06": 1.07, "DD-r²SCAN": 1.1, "HISS": 1.19}, {"member": "Li_Ga–H_i", "note": "Its own record has further notes. HSE06's and DD-r²SCAN's rest on an extended curve.", "HSE06": 0.59, "DD-r²SCAN": 0.68, "HISS": 0.8}, {"member": "H_i–N_i", "HSE06": 0.89, "DD-r²SCAN": 0.91, "HISS": 0.92, "r²SCAN": 0.83}, {"member": "Si_Ga–H_i", "note": "+1 is never the stable charge. Its own record has further notes.", "HSE06": 1.18, "DD-r²SCAN": 1.24, "HISS": 1.38, "r²SCAN": 1.04}, {"member": "Ca_Ga–H_i", "note": "HSE06's and DD-r²SCAN's rest on an extended curve.", "HSE06": 0.58, "DD-r²SCAN": 0.61, "HISS": 0.73}, {"member": "Mn_Ga–H_i", "HSE06": 0.73, "DD-r²SCAN": 0.72, "HISS": 0.8, "r²SCAN": 0.63}]}, {"quantity": "the classical barrier to capturing an electron, in eV, where the level is in the gap and the curves give one under 2.5", "methods_and_checks": ["DFT, in supercells of 120 to 224 sites, with the screened hybrid HSE06, r²SCAN with 1/ε∞ of exact exchange (DD-r²SCAN), the middle-range hybrid HISS and plain r²SCAN. Each has its own band edges and its own curves, along the line between the two charges' minima. A small v is a vacancy. These missed their lab check: half of 16 in HSE06 were 0.12 to 2.3 eV where the measured activation energy is under 0.09, so a high one doesn't show that the real capture is slow."], "members": [{"member": "v_Ga–H_i", "note": "Its own record has further notes. HSE06's is 1.4 to over 2.5, by whether the extension is straight or follows the carrier's eigenvalue, whose 1.4 is usually the nearer. In HSE06 v_Ga–H_i(0) changes its electronic state on the way to the conduction band, probably as its remaining hole hops to the carrier's atom."}, {"member": "v_N–H_i", "note": "+1 is never the stable charge. HSE06's and DD-r²SCAN's rest on an extended curve.", "HSE06": 0.0, "DD-r²SCAN": 0.02, "HISS": 0.03, "r²SCAN": 0.01}, {"member": "Li_Ga–H_i", "note": "Its own record has further notes. HSE06's is 2.4 to over 2.5, by where the extension begins. HISS's rests on an extended curve. In HSE06 the range of the electron's barrier includes an extension from a point at which two orbitals seem to mix, which tends to be too high."}, {"member": "H_i–N_i", "r²SCAN": 0.07}, {"member": "Si_Ga–H_i", "note": "+1 is never the stable charge. Its own record has further notes.", "r²SCAN": 0.05}, {"member": "Ca_Ga–H_i"}, {"member": "Mn_Ga–H_i"}]}, {"quantity": "the classical barrier to capturing a hole, in eV, where the level is in the gap and the curves give one under 2.5", "methods_and_checks": ["DFT, in supercells of 120 to 224 sites, with the screened hybrid HSE06, r²SCAN with 1/ε∞ of exact exchange (DD-r²SCAN), the middle-range hybrid HISS and plain r²SCAN. Each has its own band edges and its own curves, along the line between the two charges' minima. A small v is a vacancy. These missed their lab check: half of 16 in HSE06 were 0.12 to 2.3 eV where the measured activation energy is under 0.09, so a high one doesn't show that the real capture is slow."], "members": [{"member": "v_Ga–H_i", "note": "Its own record has further notes. HSE06's and DD-r²SCAN's rest on an extended curve.", "HSE06": 0.0, "DD-r²SCAN": 0.04, "HISS": 0.06, "r²SCAN": 0.04}, {"member": "v_N–H_i", "note": "+1 is never the stable charge.", "HSE06": 0.39, "DD-r²SCAN": 0.6, "HISS": 0.61}, {"member": "Li_Ga–H_i", "note": "Its own record has further notes. HSE06's and DD-r²SCAN's rest on an extended curve.", "DD-r²SCAN": 0.03, "HISS": 0.03}, {"member": "H_i–N_i", "note": "DD-r²SCAN's and r²SCAN's rest on an extended curve.", "r²SCAN": 0.03}, {"member": "Si_Ga–H_i", "note": "+1 is never the stable charge. Its own record has further notes. HSE06's and DD-r²SCAN's rest on an extended curve.", "HSE06": 0.02, "DD-r²SCAN": 0.06, "HISS": 0.05, "r²SCAN": 0.01}, {"member": "Ca_Ga–H_i", "note": "HSE06's and DD-r²SCAN's rest on an extended curve.", "DD-r²SCAN": 0.03, "HISS": 0.04}, {"member": "Mn_Ga–H_i", "note": "HSE06's, DD-r²SCAN's, HISS's and r²SCAN's rest on an extended curve.", "HSE06": 0.07, "HISS": 0.07, "r²SCAN": 0.06}]}]}